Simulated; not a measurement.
{"formula": "Cr2PaMoO8", "space_group": "C2", "property": "relaxed structure and formation energy", "method": {"name": "r²SCAN+U (U = 1 eV on Cr and 2.7 eV on Mo)", "program": "dft", "known_error": "On oxides and halides with a U in our tests, it missed measured formation enthalpies by 0.03 eV per atom and volumes by 1% on average."}, "notes": ["A learned potential took the relaxation's first steps, and DFT finished it. No distortion of lower symmetry was looked for, except any that an order of spins or orbitals brings, so the crystal may be unstable against one.", "The values with spin–orbit coupling rest on a further run, with no atom moved and the spins started along c. All the others leave it out. With Pa to Cm we haven't tested the coupling's effect on the formation energy against measurement, and it can differ much between functionals and between programs.", "The hull is built from a list of measured and predicted phases of these elements, in the same method. Most of those were relaxed by a learned potential and then loosely by DFT, which in a few left the potential's cell as it was.", "The energies of the metals with a U, and of O₂, F₂ and Cl₂, each have a shift that is fitted to measured formation enthalpies.", "A label such as Cr1 counts that element's sites, in the structure's order.", "The formation energy is relative to Cr's fitted energy, tetragonal Pa, Mo's fitted energy and O₂'s fitted energy.", "Our list of phases has no other structure of this formula, so none was compared.", "Few compounds of Pa have been made, so a missing competing phase is likelier than usual.", "Protactinium has no stable isotope, so this crystal is radioactive.", "The gap in r²SCAN+U may be too narrow, but a U on Mo or W can also open a gap in a crystal that is really a metal.", "r²SCAN+U can choose the wrong magnetic order, or give one to a crystal that really has none.", "With a U, an order of the d orbitals can distort a crystal far more than it really does."], "caution": "Some of these results are doubtful; see the notes after them.", "values": {"formation_energy_eV_per_atom": -2.606, "energy_above_hull_meV_per_atom": 127, "band_gap_eV": 0.95, "gap_is_direct": true, "least_direct_gap_eV": 0.95, "density_g_per_cm3": 7.18, "volume_Å3_per_atom": 10.78, "magnetic_order": "ferromagnetic", "kind_of_order_is_decided_in_this_method": false, "net_moment_μB_per_formula_unit": 7.0, "formation_energy_with_spin_orbit_eV_per_atom": -2.615, "band_gap_with_spin_orbit_eV": 0.93, "dimensions_of_bonding": 3, "is_polar": true, "nearest_neighbours_Å": {"Cr–O": 1.95, "Mo–O": 1.95, "Pa–O": 2.1}, "neighbours": {"Cr1 and Cr2": "6 O at 1.95 to 2.04 Å", "Pa": "8 O (6 at 2.10 to 2.28 and 2 at 2.55 Å)", "Mo": "8 O at 1.95 to 2.33 Å", "O1": "1 Cr at 1.97 Å, 1 Pa at 2.10 Å and 1 Mo at 2.23 Å", "O2": "1 Cr at 1.95 Å, 1 Mo at 1.95 Å (Cr–O–Mo 115°) and 1 Pa at 2.28 Å", "O3": "2 Cr at 1.97 and 2.04 Å, 1 Pa at 2.23 Å and 1 Mo at 2.33 Å", "O4": "2 Cr at 2.01 and 2.02 Å, 1 Mo at 2.07 Å and 1 Pa at 2.55 Å"}, "shortest_distances_of_other_pairs_Å": {"Cr–Cr": 3.0, "Cr–Mo": 3.29, "Cr–Pa": 3.31, "Pa–Mo": 3.48}, "lowest_mixture_of_other_formulas": [{"formula": "PaMoO5", "space_group": "Pcca", "share_of_atoms": 0.583, "formation_energy_eV_per_atom": -2.989, "structure_is_by_analogy": true}, {"formula": "Cr2O3", "space_group": "R-3c", "share_of_atoms": 0.417, "formation_energy_eV_per_atom": -2.375, "structure_is_from": "the Materials Project"}], "energy_above_that_mixture_meV_per_atom": 127}, "structure": {"cell": {"a": 6.501, "b": 10.501, "c": 4.917, "beta": 129.57}, "sites": [["Cr", "2a", 0, 0, 0], ["Cr", "2b", 0, 0.1644, 0.5], ["Pa", "2a", 0, 0.4388, 0], ["Mo", "2b", 0, 0.712, 0.5], ["O", "4c", 0.1548, 0.8669, 0.8964], ["O", "4c", 0.1849, 0.2821, 0.4149], ["O", "4c", 0.2457, 0.5508, 0.5009], ["O", "4c", 0.2486, 0.1211, 0.0172]], "relaxed_in": "r²SCAN+U (U = 1 eV on Cr and 2.7 eV on Mo)", "before_relaxation": {"source": "a calculated one from the Alexandria database", "space_group": "I-4m2", "cell": {"a": 5.041, "c": 10.161}, "sites": [["Cr", "2a", 0, 0, 0], ["Cr", "2c", 0, 0.5, 0.25], ["Pa", "2b", 0, 0, 0.5], ["Mo", "2d", 0, 0.5, 0.75], ["O", "16j", 0.2404, 0.2451, 0.1296]]}}, "notes_on_the_results": {"notes": ["The crystal's relaxation moved far from the starting structure.", "The crystal's relaxation began in space group I-4m2 with 12 atoms in the primitive cell, and didn't keep that symmetry.", "Through its 6 O, each Cr shares edges with 2 Cr, 2 Pa and 2 Mo, and corners with 2 Pa and 2 Mo. Through its 8 O, Pa shares edges with 4 Cr and 4 Mo, and corners with 4 Cr. Through its 8 O, Mo shares edges with 4 Cr and 4 Pa, and corners with 4 Cr.", "The magnetic order is undecided, since no other order was obtained on this structure.", "The gap depends on the order: in r²SCAN+U and on the same k-points, another state, with opposed spins and no net moment, has a gap that is 0.34 eV wider.", "Occupations of the d shells' natural orbitals, out of 1 for each spin, with U = 1 eV on Cr and 2.7 eV on Mo: Cr1, majority 0.98, 0.97, 0.96, 0.32, 0.30 and minority 0.24, 0.23, 0.10 × 2, 0.09; Cr2, majority 0.98 × 2, 0.97, 0.32, 0.31 and minority 0.24, 0.23, 0.10, 0.08, 0.07; Mo, majority 0.98, 0.42, 0.39, 0.38, 0.34 and minority 0.35, 0.31, 0.30, 0.27, 0.16.", "The electrons with a U may settle in several states, and this is the lowest that a search found in this cell. The orbitals with a U have less symmetry than the starting structure, and the atoms were free to follow.", "The band gap is direct, at the zone-boundary point k = (1, 0, −0.5). Both edges of the gap belong to the majority spin. Here k is in the reciprocal axes of the conventional cell."]}, "run_times": {"relaxation_and_ground_state": ["The learned potential PET-OMat, first guess at the structure, which DFT may not use (12 atoms): 7 s on 4 vCPUs (AMD EPYC).", "r²SCAN+U single point, 38 runs: from 13 s (12 atoms, 48 k-points, spin-polarised, light settings) to 4.2 min (12 atoms, 128 k-points, spin-polarised, light settings) on 4 vCPUs, summing to 44 min.", "r²SCAN+U single point, 29 runs (spin-polarised): from 11 s (24 atoms, 24 k-points, light settings) to 14 min (24 atoms, 384 k-points) on 16 vCPUs, summing to 42 min.", "r²SCAN+U search for the lowest filling of the orbitals, 3 runs (12 atoms, spin-polarised, light settings): from 26 s (3×3×3 k-mesh) to 4.0 min (16 k-points) on 4 vCPUs, summing to 5.0 min.", "r²SCAN+U relaxation, 20 runs (spin-polarised): from 60 s (12 atoms, 288 k-points, 7 steps) to 42 min (24 atoms, 144 k-points, 27 steps) on 16 vCPUs, summing to 3.4 h.", "r²SCAN+U relaxation, unconverged (24 atoms, 64 k-points, spin-polarised, 30 steps): 37 min on 16 vCPUs (Intel Xeon).", "r²SCAN+U single point with band energies, 3 runs (12 atoms, 288 k-points, spin-polarised): from 46 s (bands at 34 k-points) to 94 s (bands at 278 k-points) on 16 vCPUs (Intel Xeon), summing to 3.3 min.", "r²SCAN+U single point with band energies (12 atoms, 90 k-points, bands at 16 k-points, spin-polarised): 48 s on 4 vCPUs (Intel Xeon).", "r²SCAN+U+SOC single point with band energies (12 atoms, 90 k-points, bands at 16 k-points): 84 s on 16 vCPUs (Intel Xeon).", "Together these used 80 vCPU-hours."]}}